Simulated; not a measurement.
{"material": "amorphous SiO₂/largely crystalline HfO₂ with an oxide layer of 50% La and 50% Sc", "family": "dipole layers between amorphous silica and largely crystalline hafnia", "design": {"dopant": "La", "codopant": "Sc", "share": 50}, "added_cations_1e14_per_cm2": {"La": 3.63, "Sc": 3.63}, "method": "Learned potentials made this structure. NEP89 quenched the two films, and PET-MAD relaxed them, and then, with every mass set to 25 u, melted the middle of the stack at 5000 K, held it at 3200 K for 4.5 ps, cooled it to 1400 K in 9 ps and then to 100 K, and relaxed it. r²SCAN at 500 eV (PAW, Γ point, dipole correction) then relaxed it for up to 12 steps, towards 0.12 eV/Å. Atoms tagged 0 stayed where the potentials put them, and those tagged 2 moved as one body. The undoped stacks' and crystalline oxides' values were calculated beforehand in the DFT code, with the same PAW files. A threshold shift is the vacuum step of a blank, which is the same stack with a layer of HfO₂, less this stack's.", "check_against_measurements": "This method missed its check: for six elements, differences between mean shifts were 0.32 V off, where 0.25 was allowed and predicting no change gives 0.44. That supports a large change's direction, and not its size. The other quantities are unchecked. Measured with Sc alone, in other stacks: −0.05 V for a whole film of its oxide, with fixed charge taken out (Adachi et al., ECS Transactions 11(4), 157, 2007).", "limits": "There is no silicon channel, gate metal or fixed charge, and the layer was put at the interface by hand. The potentials have no explicit long-range electrostatics. PET-MAD's energies favour large dipoles more than r²SCAN's do, so it probably exaggerates differences between layers. The slab's free faces can set its gap. The melt's height is fixed by an assumed volume for each oxide, which the added thickness mostly repeats.", "note": "This is one small glass. Its step scatters from glass to glass by 0.6 to 1.2 V, depending on the layer, so only the mean of many is a prediction. A state's shares are as the DFT code divides it among the atoms, and another division would give other shares.", "zero_of_the_shifts": "The blank only adds HfO₂ to HfO₂, which should shift nothing, yet its vacuum step lies 0.26 ± 0.05 V from that of the stack with no layer, for an unknown cause. So the zero of these shifts is unsure by about that much, and those from the blank were mostly more negative than the measured ones.", "threshold_shift_of_all_cells_V": {"mean": -0.437, "standard_error": 0.065, "cells": 128, "mean_from_the_stack_with_no_layer": -0.172}, "r2SCAN": {"vacuum_step_hafnia_less_silica_eV": -1.609, "slab_gap_eV": 3.944, "highest_filled_state_shares": {"Si": 0.01, "O": 0.94, "Hf": 0.02, "Sc": 0.01, "La": 0.02}, "lowest_empty_state_shares": {"Si": 0.0, "O": 0.39, "Hf": 0.56, "Sc": 0.03, "La": 0.01}, "threshold_shift_V": 0.236, "largest_force_left_eV_per_angstrom": 1.143, "dopants": {"La": {"effective_coordination_number": 4.36, "oxygen_bond_angstrom": 2.374, "share_of_its_oxygens_on_Si": 0.47, "share_of_its_oxygens_on_Hf": 0.47}, "Sc": {"effective_coordination_number": 4.93, "oxygen_bond_angstrom": 2.079, "share_of_its_oxygens_on_Si": 0.3, "share_of_its_oxygens_on_Hf": 0.7}}, "Si_O_Si_bridges": 42, "oxygens_on_one_Si": 12, "O_O_bonds": 0}, "structure_from_the_learned_potentials": {"cell_angstrom": [10.5, 10.5, 29.0], "elements": "Si Si Si O Si O Si O O O O Si Si Si Si O O Si O Si Si O O Si O Si O O Si O O Si O Si O Si Si O Si Si Si O O O O O O O O Si O O O O Si O O O O O O O O O O O O O O O O O O Hf Hf O O O O O O O O O Hf O O O O O O O O Hf O O O Hf O Hf O O Hf O Hf Hf Hf O O O Hf O O Hf Hf O O Hf O O Hf Hf O O O Hf Hf O O Hf Hf O Hf O O O O Hf Hf O O Hf O O O O O Sc Sc O O O Sc La O La O O O La O La O Sc", "tags": "10111100011101110101110110100110100001000111000001010100100100000101011121111211211122212221211122121122112222222211222211212111121121211212122111111111111111111111", "positions_angstrom": [[3.213, 6.98, 11.285], [4.583, 10.281, 6.247], [5.815, 5.998, 11.1], [9.248, 10.079, 12.32], [1.649, 6.352, 15.579], [8.368, 4.392, 10.175], [7.96, 3.932, 8.632], [3.571, 0.845, 5.489], [2.392, 4.998, 7.751], [1.624, 0.15, 12.084], [6.032, 6.901, 9.785], [8.684, 5.632, 11.172], [2.43, 1.911, 6.006], [2.279, 0.092, 13.641], [4.595, 3.114, 10.605], [0.929, 0.334, 14.55], [4.439, 0.126, 7.85], [2.714, 4.323, 12.565], [9.932, 1.533, 7.505], [0.006, 4.859, 13.678], [8.257, 0.577, 11.377], [4.737, 6.879, 11.934], [4.771, 2.489, 9.028], [1.924, 9.831, 10.678], [5.418, 4.515, 10.699], [3.667, 1.329, 8.651], [3.241, 6.403, 9.766], [2.744, 3.464, 5.578], [8.448, 7.494, 6.804], [1.506, 7.78, 16.408], [2.783, 0.418, 9.783], [3.612, 7.319, 6.534], [2.391, 5.901, 12.167], [7.721, 10.218, 6.065], [0.664, 5.128, 5.885], [2.115, 6.365, 8.582], [6.062, 6.389, 8.272], [8.406, 1.916, 12.281], [2.249, 4.91, 6.126], [8.604, 1.15, 8.359], [9.87, 1.815, 5.901], [3.08, 3.519, 11.159], [0.57, 9.096, 9.955], [9.137, 7.133, 10.606], [9.361, 3.34, 5.564], [0.924, 1.578, 5.436], [7.606, 2.42, 8.174], [9.434, 7.773, 8.081], [8.337, 8.736, 5.763], [10.212, 7.741, 9.501], [4.711, 6.505, 7.412], [5.224, 2.004, 11.517], [7.852, 10.403, 7.678], [6.908, 10.22, 11.365], [9.651, 4.77, 6.307], [9.295, 4.494, 7.88], [0.721, 6.483, 9.344], [6.132, 10.405, 5.72], [3.072, 6.178, 5.478], [9.508, 4.055, 14.663], [4.128, 8.732, 5.948], [7.008, 7.414, 7.497], [8.808, 6.131, 5.973], [6.715, 4.896, 8.262], [2.352, 7.602, 7.544], [6.603, 10.198, 14.267], [8.712, 0.802, 5.322], [2.766, 8.518, 11.167], [2.51, 1.845, 7.633], [8.917, 0.85, 9.899], [7.241, 6.038, 11.908], [1.257, 3.851, 13.24], [8.633, 1.629, 23.605], [3.367, 6.841, 19.569], [8.647, 10.272, 19.539], [4.699, 7.108, 18.052], [2.081, 8.385, 19.289], [8.602, 3.38, 21.65], [8.989, 1.39, 15.176], [3.112, 9.249, 13.892], [0.948, 8.615, 23.678], [10.028, 6.793, 18.036], [7.204, 7.038, 18.077], [6.495, 8.952, 16.649], [4.757, 5.117, 22.135], [8.636, 8.621, 23.614], [8.6, 10.368, 21.658], [9.209, 3.581, 17.698], [5.877, 3.37, 21.838], [3.387, 1.622, 23.617], [8.605, 6.879, 21.649], [6.443, 3.586, 14.612], [0.632, 6.874, 21.849], [3.145, 10.271, 19.398], [7.172, 5.046, 16.565], [9.844, 5.0, 19.983], [3.388, 8.612, 23.605], [7.346, 6.87, 23.231], [4.441, 10.06, 17.881], [10.012, 5.125, 22.136], [0.588, 6.239, 14.325], [9.294, 9.822, 17.598], [7.341, 3.375, 23.231], [3.353, 6.851, 21.657], [8.627, 6.871, 19.555], [8.008, 3.285, 15.803], [10.013, 8.62, 22.148], [3.347, 10.374, 21.66], [3.348, 3.362, 21.651], [3.386, 5.108, 23.611], [10.013, 1.623, 22.143], [0.946, 1.623, 23.673], [0.943, 5.123, 23.669], [7.344, 10.372, 23.239], [6.002, 8.724, 18.61], [4.485, 4.521, 17.178], [0.625, 3.373, 21.852], [2.097, 10.368, 23.248], [6.197, 8.618, 23.662], [0.626, 10.37, 21.865], [8.352, 3.436, 19.551], [5.971, 5.284, 18.275], [6.192, 5.121, 23.66], [1.614, 0.02, 18.047], [8.633, 5.129, 23.601], [0.427, 4.763, 18.182], [5.499, 1.514, 17.976], [8.517, 8.468, 14.988], [5.881, 6.864, 14.908], [2.096, 6.865, 23.241], [0.529, 8.671, 17.972], [9.339, 1.633, 19.95], [4.756, 1.622, 22.14], [7.462, 8.565, 19.977], [6.194, 1.628, 23.664], [6.817, 0.202, 18.857], [4.508, 8.708, 20.071], [4.764, 8.616, 22.138], [7.89, 10.242, 15.821], [5.872, 10.372, 21.854], [2.117, 5.423, 19.091], [2.097, 3.369, 23.239], [5.878, 6.867, 21.84], [4.596, 5.131, 19.92], [3.22, 6.325, 15.189], [7.386, 5.24, 19.796], [9.974, 8.676, 19.928], [9.896, 1.134, 13.417], [7.474, 7.103, 16.038], [3.192, 1.331, 14.182], [1.472, 3.042, 18.392], [3.931, 4.136, 13.605], [3.32, 3.576, 18.897], [7.408, 8.571, 12.822], [6.784, 1.544, 16.417], [1.731, 1.81, 16.377], [3.735, 2.129, 17.275], [4.224, 1.556, 19.796], [6.5, 3.139, 18.71], [5.488, 1.715, 13.648], [9.715, 5.245, 12.318], [4.192, 8.422, 15.638], [1.267, 5.001, 16.4], [4.942, 5.0, 15.175]]}, "structure_after_r2SCAN": {"cell_angstrom": [10.5, 10.5, 29.0], "elements": "Si Si Si O Si O Si O O O O Si Si Si Si O O Si O Si Si O O Si O Si O O Si O O Si O Si O Si Si O Si Si Si O O O O O O O O Si O O O O Si O O O O O O O O O O O O O O O O O O Hf Hf O O O O O O O O O Hf O O O O O O O O Hf O O O Hf O Hf O O Hf O Hf Hf Hf O O O Hf O O Hf Hf O O Hf O O Hf Hf O O O Hf Hf O O Hf Hf O Hf O O O O Hf Hf O O Hf O O O O O Sc Sc O O O Sc La O La O O O La O La O Sc", "tags": "10111100011101110101110110100110100001000111000001010100100100000101011121111211211122212221211122121122112222222211222211212111121121211212122111111111111111111111", "positions_angstrom": [[3.155, 6.915, 11.28], [4.583, 10.281, 6.247], [5.761, 5.939, 11.108], [9.36, 10.284, 12.365], [1.571, 5.974, 15.66], [8.37, 4.365, 10.174], [7.96, 3.932, 8.632], [3.571, 0.845, 5.489], [2.392, 4.998, 7.751], [1.749, 0.101, 12.076], [5.976, 6.854, 9.798], [8.641, 5.599, 11.172], [2.43, 1.911, 6.006], [2.164, -0.056, 13.68], [4.512, 3.088, 10.575], [0.888, 0.694, 14.445], [4.439, 0.126, 7.85], [2.576, 4.236, 12.367], [9.932, 1.533, 7.505], [-0.09, 4.59, 13.622], [8.286, 0.61, 11.388], [4.654, 6.747, 11.965], [4.771, 2.489, 9.028], [1.964, 9.802, 10.676], [5.436, 4.421, 10.761], [3.667, 1.329, 8.651], [3.235, 6.362, 9.759], [2.744, 3.464, 5.578], [8.448, 7.494, 6.804], [1.386, 7.356, 16.542], [2.774, 0.384, 9.742], [3.612, 7.319, 6.534], [2.259, 5.848, 12.112], [7.721, 10.218, 6.065], [0.664, 5.128, 5.885], [2.115, 6.365, 8.582], [6.062, 6.389, 8.272], [8.131, 1.941, 12.305], [2.249, 4.91, 6.126], [8.604, 1.15, 8.359], [9.87, 1.815, 5.901], [2.967, 3.566, 10.914], [0.575, 9.063, 9.975], [9.146, 7.094, 10.618], [9.361, 3.34, 5.564], [0.924, 1.578, 5.436], [7.606, 2.42, 8.174], [9.434, 7.773, 8.081], [8.337, 8.736, 5.763], [10.219, 7.726, 9.497], [4.711, 6.505, 7.412], [4.93, 1.877, 11.481], [7.852, 10.403, 7.678], [7.031, 10.119, 11.328], [9.651, 4.77, 6.307], [9.295, 4.494, 7.88], [0.712, 6.462, 9.331], [6.132, 10.405, 5.72], [3.072, 6.178, 5.478], [9.513, 3.517, 14.474], [4.128, 8.732, 5.948], [7.008, 7.414, 7.497], [8.808, 6.131, 5.973], [6.715, 4.896, 8.262], [2.352, 7.602, 7.544], [6.637, 9.945, 14.163], [8.712, 0.802, 5.322], [2.796, 8.469, 11.143], [2.51, 1.845, 7.633], [8.93, 0.919, 9.911], [7.201, 6.029, 11.886], [1.13, 3.691, 12.982], [8.421, 1.265, 23.564], [3.183, 6.48, 19.509], [8.426, 9.944, 19.495], [4.466, 6.763, 17.973], [1.89, 8.045, 19.32], [8.39, 3.015, 21.609], [8.832, 1.162, 15.289], [2.366, 8.862, 14.072], [0.736, 8.251, 23.637], [9.819, 6.449, 18.033], [6.957, 6.759, 18.01], [6.326, 8.715, 16.577], [4.545, 4.753, 22.094], [8.424, 8.257, 23.573], [8.388, 10.004, 21.617], [9.118, 3.216, 17.689], [5.665, 3.006, 21.797], [3.175, 1.257, 23.576], [8.393, 6.515, 21.608], [6.462, 3.437, 14.462], [0.42, 6.509, 21.808], [2.967, 9.899, 19.391], [7.351, 4.846, 16.545], [9.625, 4.667, 19.978], [3.176, 8.248, 23.564], [7.134, 6.506, 23.19], [4.228, 9.807, 17.827], [9.801, 4.761, 22.095], [0.435, 5.862, 14.474], [9.135, 9.503, 17.597], [7.129, 3.01, 23.19], [3.141, 6.486, 21.616], [8.37, 6.534, 19.501], [7.84, 3.042, 15.784], [9.801, 8.256, 22.106], [3.135, 10.01, 21.619], [3.136, 2.997, 21.61], [3.174, 4.744, 23.57], [9.801, 1.258, 22.102], [0.734, 1.259, 23.632], [0.731, 4.759, 23.628], [7.132, 10.008, 23.198], [5.787, 8.423, 18.522], [4.715, 4.217, 16.677], [0.413, 3.008, 21.811], [1.885, 10.004, 23.207], [5.985, 8.254, 23.621], [0.414, 10.006, 21.824], [8.185, 3.102, 19.495], [5.78, 4.955, 18.095], [5.98, 4.757, 23.619], [1.439, -0.323, 18.05], [8.421, 4.765, 23.56], [0.256, 4.458, 18.231], [5.301, 1.273, 17.907], [8.494, 8.258, 15.024], [5.803, 6.656, 14.822], [1.884, 6.5, 23.2], [0.343, 8.313, 18.007], [9.139, 1.279, 19.936], [4.544, 1.258, 22.099], [7.23, 8.251, 19.915], [5.982, 1.263, 23.623], [6.624, -0.078, 18.767], [4.325, 8.352, 20.019], [4.552, 8.252, 22.097], [7.747, 9.985, 15.813], [5.66, 10.007, 21.813], [1.87, 5.059, 19.284], [1.885, 3.004, 23.198], [5.666, 6.503, 21.799], [4.394, 4.734, 19.824], [3.092, 6.049, 15.128], [7.189, 4.903, 19.688], [9.76, 8.332, 19.908], [9.731, 1.464, 13.556], [7.362, 6.858, 15.982], [3.453, 0.747, 14.312], [1.155, 2.689, 18.682], [3.779, 3.926, 13.374], [2.945, 3.063, 19.474], [7.745, 8.5, 12.741], [6.512, 1.338, 16.301], [1.553, 1.608, 16.589], [3.481, 2.081, 17.639], [4.075, 1.164, 19.919], [6.354, 2.82, 18.635], [5.568, 1.481, 13.517], [9.58, 5.219, 12.392], [4.023, 8.192, 15.457], [1.271, 4.595, 16.499], [4.867, 4.82, 14.835]]}, "run_times": ["melt and quench of 2 cells with the learned potential PET-MAD, 64 runs (164 atoms): 2,180 to 5,998 s each on 4 vCPUs (AMD EPYC, Intel Xeon).", "r²SCAN relaxation, 128 runs (164 atoms): 141 to 934 s each on 16 vCPUs (AMD EPYC, Intel Xeon).", "HSE06 single point, 4 runs (164 atoms): 595 to 769 s each on 16 vCPUs (AMD EPYC, Intel Xeon)."]}